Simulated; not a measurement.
{"material": "amorphous Y₁O₀.₉₁N₀.₃₉ on monolayer MoS₂", "family": "amorphous insulators on monolayer channels", "design": {"channel": "MoS2", "host": "Y", "guest": null, "share": 0.5, "nitrogen": 0.3}, "what": "one periodic stack of amorphous Y₁O₀.₉₁N₀.₃₉ and monolayer MoS₂, with two interfaces", "formula": "Mo12Y48H8N20O46S24", "method": "A stack is periodic, with one perfect trigonal prismatic sheet of 12 formula units between the two faces of a film of the insulator. The film was melted and quenched alone by the learned potential PET-MAD, with every mass set to 25 u, and four hydrogens on each face, which extra anions balance (two H₂O in an oxide). Restraints kept it within 21 Å, the anions apart, and each hydrogen on an anion near its face. That potential, with D3's dispersion, laid the sheet on the film and set the stack's height. Then r²SCAN+rVV10 relaxed its atoms for up to about eight steps at Γ, and r²SCAN at one other k-point lined up the sheet and the film's middle by the potentials at their atoms. The insulator's edges are medians over 6 cells of the glass alone, which PET-MAD quenched and r²SCAN relaxed. They are from PBE0 with 1/ε∞ of exact exchange, in one snapshot of PET-MAD's zero-point and 300 K vibrations. The sheet is cut from the 2H crystal, as r²SCAN+rVV10 relaxes that. Its edges are the free sheet's in HSE06, each moved as spin–orbit coupling moves r²SCAN's. The code is our DFT code, but for the crystal, the spin–orbit shifts and the glass's ε∞, which are VASP's.", "check_against_measurements": {"summary": "This method failed its check, against 20 barriers for holes by photoemission on MoS₂ and WS₂ of one or more layers. A change of insulator was 1.31 eV off (root mean square), where 0.5 was allowed and predicting no change gives 1.28. The values were 1.0 eV off, and the worst, one each of TiO₂ and ZnO, 2.5 eV. Three changes of channel on silica were 0.95 eV off, against 0.57. Six conduction edges by internal photoemission were from 0.4 eV too low to 1.4 eV too high. These figures are from before hydrogen was tethered to the anions in the melt. The channel's gap, which the barrier for electrons subtracts, is unchecked, as are the density, the permittivity and the bonds.", "properties": {}}, "caveats": ["The barriers rest on the dipoles of the film's faces, which the potential and the assumed amount of hydrogen set, and the standard errors leave that out. The potential feels no long-range field, and nothing keeps a film unpolarised. So a stack's barriers are for the film's middle, between faces whose own can differ by 2 eV. An insulator that is grown on a sheet may meet it quite differently, and its screening of the sheet's gap isn't included.", "A stack has a gap if r²SCAN gives it over 0.3 eV at its one k-point. The others are averaged in, and the mean is unsound if they are the majority.", "By our own rule, a cell is partly crystallised if its cations' strongest Bragg peak is over half a perfect crystal's. Glassy ones have 0.15 to 0.4 of it, and some lie between.", "The hybrid's gaps of these glasses can miss those of real films by about 2 eV either way. Silica's is 9.9 eV against a measured 8.9 (Afanas'ev and Stesmans, 2000).", "The quick quench leaves defects in some films, such as molecules of water, or silicon with under four anions."], "caution": "Some of these results are doubtful; see the notes after them.", "this_stack": {"electron_barrier_ev": null, "hole_barrier_ev": null, "r2scan_gap_at_one_k_point_ev": 0.091}, "mean_of_all_stacks": {"electron_barrier_ev": null, "hole_barrier_ev": null, "percent_with_a_gap": 18.75}, "partly_crystallised": false, "strongest_bragg_peak_of_the_cations": 0.238, "closest_pair_across_without_hydrogen": {"atoms": "S–O", "angstrom": 2.95}, "hydrogens_on_no_anion": 0, "oxygens_with_two_or_more_hydrogens": 0, "quench_ps": 14.1, "structure_from_learned_potential": {"lattice_angstrom": [[11.0, 0.0, 0.0], [-5.5, 9.526, 0.0], [0.0, 0.0, 25.653]], "sites_fractional": [["Mo", 0.1913, 0.685, 0.0588], ["S", 0.859, 0.3548, 0.9973], ["S", 0.8607, 0.3532, 0.1189], ["Mo", 0.3598, 0.0208, 0.0583], ["S", 0.0257, 0.6859, 0.998], ["S", 0.027, 0.6877, 0.1195], ["Mo", 0.1953, 0.1886, 0.0573], ["S", 0.8579, 0.8503, 0.9974], ["S", 0.861, 0.8552, 0.1181], ["Mo", 0.3598, 0.5206, 0.0595], ["S", 0.0289, 0.1889, 0.9962], ["S", 0.0284, 0.1906, 0.1158], ["Mo", 0.5278, 0.8542, 0.0592], ["S", 0.1958, 0.5221, 0.9975], ["S", 0.1917, 0.5197, 0.1193], ["Mo", 0.5269, 0.3537, 0.0599], ["S", 0.1924, 0.0194, 0.9973], ["S", 0.1928, 0.0213, 0.1185], ["Mo", 0.6927, 0.6854, 0.0593], ["S", 0.3638, 0.3579, 0.9985], ["S", 0.3583, 0.3527, 0.1197], ["Mo", 0.8612, 0.0212, 0.0565], ["S", 0.526, 0.6873, 0.9995], ["S", 0.5279, 0.6883, 0.1204], ["Mo", 0.6936, 0.1882, 0.0581], ["S", 0.3601, 0.8512, 0.9991], ["S", 0.3583, 0.8537, 0.1186], ["Mo", 0.8606, 0.5205, 0.0594], ["S", 0.5262, 0.1884, 0.998], ["S", 0.527, 0.1855, 0.1197], ["Mo", 0.0267, 0.8526, 0.0582], ["S", 0.6935, 0.5185, 0.0], ["S", 0.694, 0.5205, 0.121], ["Mo", 0.0274, 0.3561, 0.057], ["S", 0.6924, 0.0208, 0.9971], ["S", 0.6978, 0.0233, 0.1182], ["Y", 0.4964, 0.4612, 0.4005], ["O", 0.9027, 0.0424, 0.8835], ["Y", 0.2594, 0.0087, 0.6405], ["Y", 0.9587, 0.1028, 0.6083], ["O", 0.0734, 0.9803, 0.8009], ["N", 0.569, 0.9389, 0.5513], ["Y", 0.1624, 0.1019, 0.4025], ["O", 0.2098, 0.1073, 0.4872], ["Y", 0.9472, 0.7295, 0.6196], ["N", 0.2136, 0.6673, 0.3571], ["Y", 0.7471, 0.1453, 0.5323], ["N", 0.8361, 0.2225, 0.6174], ["Y", 0.6176, 0.9093, 0.7549], ["Y", 0.3991, 0.6595, 0.3262], ["O", 0.9354, 0.0469, 0.3803], ["Y", 0.0789, 0.8653, 0.3019], ["O", 0.0878, 0.8695, 0.3863], ["O", 0.0469, 0.8476, 0.6927], ["Y", 0.9167, 0.4859, 0.5075], ["O", 0.4892, 0.2234, 0.6318], ["Y", 0.9391, 0.2225, 0.4239], ["N", 0.147, 0.8672, 0.573], ["Y", 0.7497, 0.8394, 0.8564], ["Y", 0.0206, 0.4911, 0.3275], ["N", 0.1709, 0.417, 0.2784], ["Y", 0.2094, 0.5691, 0.4375], ["N", 0.6069, 0.8341, 0.6686], ["N", 0.6548, 0.4225, 0.4392], ["O", 0.3421, 0.9631, 0.8931], ["O", 0.2818, 0.1303, 0.7128], ["O", 0.8702, 0.8271, 0.2788], ["Y", 0.1375, 0.5002, 0.8023], ["Y", 0.5069, 0.2145, 0.7299], ["N", 0.3258, 0.7916, 0.4676], ["Y", 0.1121, 0.1592, 0.8521], ["Y", 0.7778, 0.4544, 0.8045], ["O", 0.1627, 0.1051, 0.3127], ["Y", 0.6718, 0.5581, 0.5135], ["Y", 0.882, 0.2452, 0.7178], ["O", 0.9639, 0.0717, 0.2175], ["O", 0.9518, 0.1438, 0.5111], ["O", 0.9517, 0.5327, 0.5967], ["O", 0.1735, 0.3151, 0.4243], ["Y", 0.7041, 0.5936, 0.2921], ["O", 0.6921, 0.2863, 0.8639], ["O", 0.3273, 0.5926, 0.8586], ["Y", 0.4643, 0.2152, 0.4849], ["O", 0.4152, 0.6044, 0.4068], ["O", 0.7342, 0.4354, 0.7073], ["O", 0.7107, 0.6614, 0.3723], ["O", 0.6155, 0.236, 0.3081], ["N", 0.6716, 0.5596, 0.6052], ["N", 0.4194, 0.4845, 0.6842], ["N", 0.6331, 0.6089, 0.8906], ["N", 0.9492, 0.4608, 0.4176], ["Y", 0.9289, 0.9398, 0.7377], ["Y", 0.1904, 0.2955, 0.5115], ["Y", 0.7401, 0.8839, 0.2209], ["O", 0.3276, 0.9685, 0.3004], ["O", 0.0049, 0.1343, 0.6899], ["O", 0.4125, 0.0433, 0.7918], ["O", 0.898, 0.2652, 0.3429], ["O", 0.1512, 0.7113, 0.8102], ["O", 0.1239, 0.4461, 0.6973], ["O", 0.4291, 0.3781, 0.5178], ["N", 0.5462, 0.384, 0.7889], ["N", 0.8844, 0.8837, 0.5861], ["O", 0.6927, 0.318, 0.5349], ["Y", 0.4238, 0.4628, 0.8401], ["N", 0.3531, 0.8813, 0.6521], ["Y", 0.7377, 0.8718, 0.3476], ["O", 0.3949, 0.7477, 0.7628], ["O", 0.6106, 0.7124, 0.5018], ["Y", 0.4358, 0.3928, 0.6106], ["Y", 0.0907, 0.4432, 0.6108], ["Y", 0.3735, 0.8025, 0.8466], ["N", 0.4014, 0.1778, 0.3982], ["Y", 0.5448, 0.845, 0.4614], ["Y", 0.3665, 0.6725, 0.6819], ["Y", 0.3998, 0.1992, 0.3115], ["O", 0.9153, 0.6137, 0.3138], ["O", 0.6108, 0.9253, 0.8445], ["Y", 0.5808, 0.0124, 0.6401], ["Y", 0.9953, 0.1634, 0.2962], ["O", 0.6469, 0.1181, 0.7169], ["Y", 0.6507, 0.7759, 0.5886], ["O", 0.766, 0.0203, 0.284], ["O", 0.3004, 0.6148, 0.5981], ["N", 0.5348, 0.8864, 0.3622], ["Y", 0.5637, 0.0201, 0.2903], ["Y", 0.2238, 0.2993, 0.7135], ["Y", 0.698, 0.2801, 0.3896], ["Y", 0.8185, 0.1818, 0.8496], ["O", 0.2131, 0.3388, 0.7939], ["Y", 0.7307, 0.3773, 0.6237], ["Y", 0.1978, 0.8965, 0.7649], ["Y", 0.0238, 0.9031, 0.5168], ["Y", 0.8936, 0.6447, 0.4066], ["Y", 0.3123, 0.7986, 0.5605], ["N", 0.9035, 0.6762, 0.492], ["O", 0.5334, 0.8933, 0.2211], ["Y", 0.4661, 0.1795, 0.8603], ["O", 0.1834, 0.282, 0.5987], ["O", 0.4841, 0.4311, 0.3171], ["O", 0.845, 0.0759, 0.7761], ["O", 0.1032, 0.4513, 0.5152], ["Y", 0.3172, 0.8848, 0.3876], ["Y", 0.6305, 0.5745, 0.717], ["O", 0.3275, 0.2605, 0.8799], ["O", 0.707, 0.1292, 0.4457], ["O", 0.6, 0.7167, 0.2788], ["N", 0.9065, 0.363, 0.7896], ["N", 0.7277, 0.7646, 0.7721], ["O", 0.0478, 0.3364, 0.8744], ["H", 0.1747, 0.4326, 0.2388], ["H", 0.2513, 0.3967, 0.2843], ["H", 0.4726, 0.8761, 0.1916], ["H", 0.0353, 0.0842, 0.193], ["H", 0.5959, 0.6167, 0.9261], ["H", 0.2916, 0.9425, 0.9254], ["H", 0.6891, 0.5613, 0.9004], ["H", 0.0815, 0.3741, 0.9086]]}, "structure_after_r2scan": {"lattice_angstrom": [[11.0, 0.0, 0.0], [-5.5, 9.526, 0.0], [0.0, 0.0, 25.653]], "sites_fractional": [["Mo", 0.2368, 0.7254, 0.0548], ["S", 0.9033, 0.3936, 0.9938], ["S", 0.9045, 0.3923, 0.1157], ["Mo", 0.4034, 0.0601, 0.0547], ["S", 0.07, 0.7259, 0.9942], ["S", 0.0714, 0.7265, 0.1161], ["Mo", 0.2381, 0.2272, 0.0544], ["S", 0.903, 0.8912, 0.9941], ["S", 0.9034, 0.8934, 0.1158], ["Mo", 0.4034, 0.5596, 0.0558], ["S", 0.0714, 0.226, 0.9931], ["S", 0.0723, 0.2283, 0.114], ["Mo", 0.572, 0.8952, 0.0558], ["S", 0.2385, 0.5599, 0.9938], ["S", 0.2357, 0.5589, 0.1159], ["Mo", 0.5702, 0.3931, 0.0556], ["S", 0.2363, 0.0595, 0.9941], ["S", 0.2373, 0.0607, 0.1157], ["Mo", 0.7374, 0.7256, 0.0556], ["S", 0.405, 0.395, 0.9943], ["S", 0.403, 0.3924, 0.1162], ["Mo", 0.9045, 0.0602, 0.0541], ["S", 0.5708, 0.7284, 0.9957], ["S", 0.5716, 0.7274, 0.1167], ["Mo", 0.7372, 0.2266, 0.0548], ["S", 0.406, 0.8929, 0.9946], ["S", 0.4015, 0.893, 0.1146], ["Mo", 0.9042, 0.5595, 0.0557], ["S", 0.5696, 0.2268, 0.994], ["S", 0.5701, 0.2257, 0.1158], ["Mo", 0.0705, 0.8927, 0.0553], ["S", 0.7384, 0.5593, 0.9953], ["S", 0.7372, 0.559, 0.1168], ["Mo", 0.0708, 0.3934, 0.0541], ["S", 0.7375, 0.0605, 0.9936], ["S", 0.7401, 0.0617, 0.1156], ["Y", 0.4858, 0.451, 0.4056], ["O", 0.8865, 0.0278, 0.8868], ["Y", 0.2485, 0.9911, 0.6432], ["Y", 0.9469, 0.0896, 0.6077], ["O", 0.0493, 0.9617, 0.8034], ["N", 0.5594, 0.9221, 0.5528], ["Y", 0.1534, 0.0947, 0.4049], ["O", 0.2027, 0.0982, 0.4889], ["Y", 0.9365, 0.7159, 0.6201], ["N", 0.2092, 0.6586, 0.3578], ["Y", 0.7331, 0.1315, 0.5336], ["N", 0.8188, 0.2057, 0.6189], ["Y", 0.592, 0.894, 0.7575], ["Y", 0.3922, 0.6443, 0.3303], ["O", 0.9276, 0.0431, 0.3822], ["Y", 0.0715, 0.861, 0.3048], ["O", 0.0797, 0.8635, 0.3892], ["O", 0.0318, 0.832, 0.6938], ["Y", 0.8998, 0.4694, 0.5078], ["O", 0.4704, 0.2069, 0.6328], ["Y", 0.9303, 0.2177, 0.4263], ["N", 0.14, 0.8546, 0.5754], ["Y", 0.7394, 0.8285, 0.8531], ["Y", 0.012, 0.4887, 0.3294], ["N", 0.1667, 0.4116, 0.2821], ["Y", 0.1947, 0.5569, 0.4394], ["N", 0.5931, 0.8133, 0.6713], ["N", 0.6561, 0.424, 0.4406], ["O", 0.3091, 0.9352, 0.8926], ["O", 0.2624, 0.1089, 0.7159], ["O", 0.8651, 0.8261, 0.2777], ["Y", 0.122, 0.4892, 0.7938], ["Y", 0.4895, 0.1957, 0.7311], ["N", 0.3132, 0.7787, 0.4694], ["Y", 0.0952, 0.1459, 0.853], ["Y", 0.7545, 0.4346, 0.8037], ["O", 0.1532, 0.0984, 0.3145], ["Y", 0.6641, 0.5455, 0.517], ["Y", 0.8633, 0.2234, 0.7191], ["O", 0.9516, 0.0868, 0.2166], ["O", 0.9413, 0.135, 0.513], ["O", 0.9344, 0.5155, 0.5984], ["O", 0.1645, 0.3074, 0.4265], ["Y", 0.6951, 0.594, 0.2962], ["O", 0.6782, 0.2662, 0.8675], ["O", 0.2899, 0.5606, 0.8601], ["Y", 0.4557, 0.2052, 0.4864], ["O", 0.4064, 0.5973, 0.4117], ["O", 0.7073, 0.4173, 0.71], ["O", 0.7012, 0.6628, 0.3748], ["O", 0.6029, 0.2261, 0.3095], ["N", 0.6571, 0.5487, 0.6101], ["N", 0.4041, 0.4638, 0.686], ["N", 0.6125, 0.5971, 0.8876], ["N", 0.9439, 0.4575, 0.4181], ["Y", 0.9117, 0.9246, 0.7375], ["Y", 0.1805, 0.2852, 0.5128], ["Y", 0.739, 0.886, 0.2237], ["O", 0.319, 0.9634, 0.3035], ["O", 0.9868, 0.1179, 0.6902], ["O", 0.3988, 0.0177, 0.7916], ["O", 0.8893, 0.261, 0.3448], ["O", 0.1326, 0.6946, 0.8096], ["O", 0.1116, 0.4338, 0.6989], ["O", 0.4201, 0.367, 0.5183], ["N", 0.5208, 0.3418, 0.7972], ["N", 0.8736, 0.8702, 0.5863], ["O", 0.6752, 0.3048, 0.5374], ["Y", 0.4041, 0.4408, 0.8369], ["N", 0.3446, 0.8645, 0.6545], ["Y", 0.7283, 0.8714, 0.3504], ["O", 0.3726, 0.7162, 0.7648], ["O", 0.5946, 0.6912, 0.5043], ["Y", 0.4198, 0.376, 0.6113], ["Y", 0.0737, 0.4282, 0.6112], ["Y", 0.3497, 0.7763, 0.8478], ["N", 0.3956, 0.1835, 0.3997], ["Y", 0.5282, 0.8207, 0.4622], ["Y", 0.3512, 0.6526, 0.6824], ["Y", 0.3912, 0.1977, 0.3135], ["O", 0.9049, 0.6109, 0.317], ["O", 0.585, 0.8943, 0.8461], ["Y", 0.5709, 0.9948, 0.6412], ["Y", 0.9872, 0.1606, 0.2994], ["O", 0.6312, 0.1012, 0.7176], ["Y", 0.6407, 0.7626, 0.589], ["O", 0.7573, 0.0166, 0.287], ["O", 0.2847, 0.5976, 0.599], ["N", 0.5248, 0.8785, 0.3651], ["Y", 0.5502, 0.0114, 0.2927], ["Y", 0.2061, 0.2789, 0.7132], ["Y", 0.6933, 0.2778, 0.3897], ["Y", 0.8136, 0.1782, 0.8515], ["O", 0.1952, 0.3208, 0.7932], ["Y", 0.7143, 0.36, 0.6257], ["Y", 0.1786, 0.8831, 0.7673], ["Y", 0.0195, 0.8917, 0.5185], ["Y", 0.8787, 0.6356, 0.4102], ["Y", 0.3017, 0.7839, 0.5613], ["N", 0.8959, 0.6656, 0.496], ["O", 0.5457, 0.9112, 0.2175], ["Y", 0.4513, 0.1621, 0.8593], ["O", 0.1707, 0.2679, 0.6001], ["O", 0.4726, 0.4313, 0.3207], ["O", 0.824, 0.0543, 0.7791], ["O", 0.0869, 0.4364, 0.5163], ["Y", 0.306, 0.8724, 0.3897], ["Y", 0.6234, 0.5735, 0.7083], ["O", 0.31, 0.244, 0.8816], ["O", 0.7014, 0.1345, 0.4479], ["O", 0.5925, 0.7176, 0.2794], ["N", 0.89, 0.3491, 0.7891], ["N", 0.712, 0.745, 0.7707], ["O", 0.036, 0.3163, 0.8782], ["H", 0.1729, 0.431, 0.2429], ["H", 0.2446, 0.3875, 0.2879], ["H", 0.4759, 0.8836, 0.1906], ["H", 0.0279, 0.1098, 0.1931], ["H", 0.571, 0.6031, 0.9224], ["H", 0.2239, 0.9049, 0.912], ["H", 0.659, 0.5396, 0.8969], ["H", 0.1223, 0.4042, 0.8864]]}, "definitions": "The barrier for holes is the channel's valence edge less the insulator's, and that for electrons is the insulator's conduction edge less the channel's. By our own rule, the glass's valence edge passes over one filled level for every 20 anions, which in oxides usually puts it 0.2 to 0.7 eV under the highest, and with nitrogen can put it further. Its conduction edge passes over up to as many empty levels that are spread over fewer than ten atoms.", "notes_on_the_results": {"caveats": ["Half or more of this design's stacks partly crystallised, so its mean barriers aren't those of a wholly amorphous insulator."], "why_null": "Most of this design's stacks have no gap, so charge can cross their interfaces and pin the line-up. The mean barriers are left null, as are those of each stack with no gap."}, "run_times": ["r²SCAN and HSE06 on the channel in our DFT code, 2 runs (3 to 12 atoms): 8 to 30 s each on 16 vCPUs (AMD EPYC, Intel Xeon).", "melt, quench and vibrations of the glass with PET-MAD, 6 runs (99 atoms): 997 to 1,136 s each on 4 vCPUs (Intel Xeon).", "r²SCAN relaxation of the glass in our DFT code, 6 runs (99 atoms): 90 to 743 s each on 16 vCPUs (AMD EPYC).", "levels of the glass in our DFT code, once with HSE06 and twice with dielectric-dependent PBE0, 6 runs (99 atoms): 201 to 365 s each on 16 vCPUs (AMD EPYC).", "melt and quench of the film with PET-MAD, 16 runs (122 atoms): 657 to 1,640 s each on 4 vCPUs (AMD EPYC, Intel Xeon).", "relaxation of the sheet on the film with PET-MAD and D3, 16 runs (158 atoms): 178 to 999 s each on 4 vCPUs (AMD EPYC, Intel Xeon).", "r²SCAN+rVV10 relaxation of the stack in our DFT code, 16 runs (158 atoms): 54 to 138 s each on 16 vCPUs (AMD EPYC, Intel Xeon)."]}